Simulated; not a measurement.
{"material": "Mo₀.₇₅W₀.₂₅Se₂ on WTeS", "family": "stacked monolayers of transition-metal dichalcogenides", "design": {"first": "WTeS", "second": "Mo0.75W0.25Se2"}, "what": "The band offsets of one monolayer on another. The barrier for an electron is the second sheet's conduction edge less the first's, and for a hole the first's valence edge less the second's. Where a sheet's two faces are of different elements, the one named last faces the other sheet. A polar sheet's free structure may be given either way up. No sheet's stability was tested. Structures are Cartesian, in Å.", "method": "Each free sheet is relaxed in r²SCAN+rVV10 within its structure type, after a rough relaxation in PBEsol. Its band edges against the vacuum are HSE06's, with r²SCAN's shift by spin–orbit coupling. A slightly strained common cell, relaxed in r²SCAN+rVV10, adds the dipole that joining makes. It stands for a twisted or incommensurate stack, on which the spacing and binding depend. The sheets' mixing of states and screening of each other are left out, as are excitons, and an alloy is one ordered cell. All is in VASP, without spin polarisation.", "check_against_measurements": {"summary": "Five measured barriers for electrons, all between dichalcogenides of Mo, W or Pt, were missed by 0.07 eV on average, and the difference between two that share a sheet by 0.13 eV, against 0.29 for predicting no change. Three are differences of excitons' energies that neglect their binding, so are probably too small (Baranowski 2017, Catanzaro 2023, Zhao 2024), one is converted from a valence offset (Li 2021, with Goryca 2019's gaps), and the only one from tunnelling spectra was missed by 0.26 eV (Zhang 2025). No polar sheet, no sheet of Zr, Hf or Pd, and no gap or binding energy was checked.", "properties": {"barrier for electrons": {"bar": "missed, with only five measured junctions and four independent changes, where it asks for six of each (their error in a change was 0.13 eV, against 0.29 for predicting none)", "least_change_taken_as_resolved": "0.3 eV"}}, "failed": {"barrier for holes": "an error in a change of 1.12 eV, against a bar of 0.35 and 1.07 for predicting no change, mostly through three doubtful measurements among nine"}}, "first": {"name": "WTeS", "formula": "WTeS", "structure_type": "trigonal prisms, like MoS₂", "edges_against_the_facing_vacuum_eV": {"r2SCAN": {"valence": -5.868, "conduction": -4.512}, "HSE06": {"valence": -6.12, "conduction": -4.383}, "HSE06_with_spin_orbit_shift": {"valence": -6.078, "conduction": -4.428}}, "edges_in_this_cell's_zone": ["0.06 Å⁻¹ from Γ", "K"], "gap_eV": 1.649, "least_direct_gap_eV": 1.746, "vacuum_rise_from_far_to_facing_side_eV": 1.481, "before_relaxing": {"symbols": ["S", "W", "Te"], "cell": [[3.1702, 0.0, 0.0], [-1.5851, 2.745474, 0.0], [0.0, 0.0, 17.635568]], "positions": [[0.0, 1.830316, 7.0], [0.0, 0.0, 8.583144], [0.0, 1.830316, 10.635568]]}, "relaxed": {"symbols": ["S", "W", "Te"], "cell": [[3.349885, 0.0, 0.0], [-1.674943, 2.901086, 0.0], [0.0, 0.0, 17.371237]], "positions": [[-0.0, 1.934057, 7.0], [-0.0, 0.0, 8.476005], [-0.0, 1.934057, 10.371237]]}}, "second": {"name": "Mo0.75W0.25Se2", "formula": "Mo3WSe8", "structure_type": "trigonal prisms, with the metals ordered in a 2×2 cell", "edges_against_the_facing_vacuum_eV": {"r2SCAN": {"valence": -5.492, "conduction": -3.923}, "HSE06": {"valence": -5.688, "conduction": -3.773}, "HSE06_with_spin_orbit_shift": {"valence": -5.556, "conduction": -3.78}}, "edges_in_this_cell's_zone": ["K", "K"], "gap_eV": 1.776, "least_direct_gap_eV": 1.776, "vacuum_rise_from_far_to_facing_side_eV": -0.0, "before_relaxing": {"symbols": ["Se", "Mo", "Se", "Se", "Mo", "Se", "Se", "Mo", "Se", "Se", "W", "Se"], "cell": [[6.7072, 0.0, 0.0], [-3.3536, 5.808606, 0.0], [0.0, 0.0, 17.349461]], "positions": [[-0.0, 1.936202, 7.0], [0.0, 0.0, 8.674731], [-0.0, 1.936202, 10.349461], [-1.6768, 4.840505, 7.0], [-1.6768, 2.904303, 8.674731], [-1.6768, 4.840505, 10.349461], [3.3536, 1.936202, 7.0], [3.3536, 0.0, 8.674731], [3.3536, 1.936202, 10.349461], [1.6768, 4.840505, 7.0], [1.6768, 2.904303, 8.674731], [1.6768, 4.840505, 10.349461]]}, "relaxed": {"symbols": ["Se", "Mo", "Se", "Se", "Mo", "Se", "Se", "Mo", "Se", "Se", "W", "Se"], "cell": [[6.615529, 0.0, 0.0], [-3.307764, 5.729216, 0.0], [0.0, 0.0, 17.323961]], "positions": [[0.001049, 1.910344, 7.00189], [-3.303195, 5.726578, 8.661981], [0.001049, 1.910344, 10.322072], [-1.653882, 4.774347, 7.0], [-1.653882, 2.869885, 8.661981], [-1.653882, 4.774347, 10.323961], [3.306716, 1.910344, 7.00189], [-0.00457, 5.726578, 8.661981], [3.306716, 1.910344, 10.322072], [1.653882, 4.773136, 7.00189], [1.653882, 2.864608, 8.661981], [1.653882, 4.773136, 10.322072]]}}, "alignment": "type II, with electrons in WTeS and holes in Mo₀.₇₅W₀.₂₅Se₂, 1.16 eV apart", "barriers_from_first_into_second_eV": {"electron": 0.614, "hole": -0.487}, "stack": {"principal_strains": [[-0.0253, -0.0253], [0.0274, 0.0274]], "spacing_A": 3.429, "rigid_binding_meV_per_A2": 17.54, "rise_of_second_sheet_by_the_dipole_eV": -0.034, "before_relaxing": {"symbols": ["S", "W", "Te", "S", "W", "Te", "S", "W", "Te", "S", "W", "Te", "S", "W", "Te", "S", "W", "Te", "S", "W", "Te", "S", "W", "Te", "S", "W", "Te", "S", "W", "Te", "S", "W", "Te", "S", "W", "Te", "S", "W", "Te", "Se", "Mo", "Se", "Se", "Mo", "Se", "Se", "Mo", "Se", "Se", "W", "Se", "Se", "Mo", "Se", "Se", "Mo", "Se", "Se", "Mo", "Se", "Se", "W", "Se", "Se", "Mo", "Se", "Se", "Mo", "Se", "Se", "Mo", "Se", "Se", "W", "Se"], "cell": [[11.772387, 0.0, 0.0], [-5.886195, 10.195185, 0.0], [0.0, 0.0, 24.034198]], "positions": [[-1.358353, 8.103865, 10.371237], [-2.716706, 9.41094, 8.895232], [-1.358353, 8.103865, 7.0], [1.811136, 7.31962, 10.371237], [0.452783, 8.626695, 8.895232], [1.811136, 7.31962, 7.0], [4.980625, 6.535375, 10.371237], [3.622272, 7.84245, 8.895232], [4.980625, 6.535375, 7.0], [8.150114, 5.75113, 10.371237], [6.791761, 7.058205, 8.895232], [8.150114, 5.75113, 7.0], [-0.452785, 4.966885, 10.371237], [-1.811137, 6.27396, 8.895232], [-0.452785, 4.966885, 7.0], [2.716704, 4.18264, 10.371237], [1.358352, 5.489715, 8.895232], [2.716704, 4.18264, 7.0], [5.886193, 3.398395, 10.371237], [4.527841, 4.70547, 8.895232], [5.886193, 3.398395, 7.0], [9.055682, 2.61415, 10.371237], [7.69733, 3.921225, 8.895232], [9.055682, 2.61415, 7.0], [0.452784, 1.829905, 10.371237], [-0.905569, 3.13698, 8.895232], [0.452784, 1.829905, 7.0], [3.622273, 1.04566, 10.371237], [2.26392, 2.352735, 8.895232], [3.622273, 1.04566, 7.0], [6.791762, 0.261415, 10.371237], [5.433409, 1.56849, 8.895232], [6.791762, 0.261415, 7.0], [4.075056, 9.672355, 10.371237], [8.602898, 0.784245, 8.895232], [4.075056, 9.672355, 7.0], [-4.527842, 8.88811, 10.371237], [0.0, 0.0, 8.895232], [-4.527842, 8.88811, 7.0], [5.213917, 1.869198, 17.032308], [0.307289, 6.971484, 15.372217], [5.213917, 1.869198, 13.712126], [-0.671033, 8.665987, 17.034198], [0.307288, 10.36049, 15.372217], [-0.671033, 8.665987, 13.710237], [2.272686, 3.567318, 17.032308], [-2.627676, 8.665987, 15.372217], [2.272686, 3.567318, 13.712126], [2.272687, 0.171077, 17.032308], [3.253097, 1.869197, 15.372217], [2.272687, 0.171077, 13.712126], [-0.672277, 5.267593, 17.032308], [0.30729, 0.174694, 15.372217], [-0.672277, 5.267593, 13.712126], [-0.671032, 1.869197, 17.034198], [0.307289, 3.5637, 15.372217], [-0.671032, 1.869197, 13.710237], [-3.613508, 6.965713, 17.032308], [9.144712, 1.869197, 15.372217], [-3.613508, 6.965713, 13.712126], [8.158881, 3.569472, 17.032308], [-2.633097, 5.267592, 15.372217], [8.158881, 3.569472, 13.712126], [5.213917, 8.665988, 17.032308], [6.193483, 3.573089, 15.372217], [5.213917, 8.665988, 13.712126], [5.215161, 5.267592, 17.034198], [6.193482, 6.962095, 15.372217], [5.215161, 5.267592, 13.710237], [2.272686, 10.364108, 17.032308], [3.258518, 5.267592, 15.372217], [2.272686, 10.364108, 13.712126], [2.272687, 6.967867, 17.032308], [3.253097, 8.665987, 15.372217], [2.272687, 6.967867, 13.712126]]}, "relaxed": {"symbols": ["S", "W", "Te", "S", "W", "Te", "S", "W", "Te", "S", "W", "Te", "S", "W", "Te", "S", "W", "Te", "S", "W", "Te", "S", "W", "Te", "S", "W", "Te", "S", "W", "Te", "S", "W", "Te", "S", "W", "Te", "S", "W", "Te", "Se", "Mo", "Se", "Se", "Mo", "Se", "Se", "Mo", "Se", "Se", "W", "Se", "Se", "Mo", "Se", "Se", "Mo", "Se", "Se", "Mo", "Se", "Se", "W", "Se", "Se", "Mo", "Se", "Se", "Mo", "Se", "Se", "Mo", "Se", "Se", "W", "Se"], "cell": [[11.772387, 0.0, 0.0], [-5.886195, 10.195185, 0.0], [0.0, 0.0, 24.133799]], "positions": [[-1.361399, 8.101617, 10.435756], [-2.717798, 9.411463, 8.933691], [-1.358548, 8.103756, 7.000454], [1.807916, 7.322341, 10.432487], [0.450383, 8.627112, 8.931736], [1.811192, 7.319675, 7.000176], [4.979434, 6.537259, 10.440124], [3.622524, 7.843446, 8.932979], [4.980616, 6.535423, 7.001164], [8.150745, 5.747068, 10.438745], [6.792228, 7.058649, 8.934216], [8.150259, 5.751444, 7.001019], [-0.451266, 4.964022, 10.430499], [-1.811041, 6.272962, 8.931723], [-0.452571, 4.96681, 7.0], [2.719425, 4.186623, 10.433961], [1.358601, 5.491008, 8.930643], [2.716357, 4.182686, 7.000588], [5.887204, 3.398813, 10.443627], [4.529899, 4.705435, 8.932752], [5.886137, 3.398497, 7.000565], [9.057041, 2.61251, 10.440588], [7.696706, 3.920423, 8.933169], [9.055796, 2.614174, 7.001049], [0.455889, 1.830117, 10.438593], [-0.9052, 3.135107, 8.932078], [0.452664, 1.830177, 7.000611], [3.623719, 1.046152, 10.441627], [2.264363, 2.352893, 8.933], [3.6221, 1.045676, 7.001218], [6.788626, 0.261825, 10.440383], [5.433703, 1.570038, 8.933426], [6.791865, 0.261145, 7.000952], [4.073677, 9.673434, 10.441409], [8.602524, 0.783373, 8.933605], [4.074958, 9.672076, 7.000851], [-4.527905, 8.887761, 10.442142], [1.3e-05, -0.000399, 8.933329], [-4.527631, 8.888077, 7.001005], [5.211591, 1.869229, 17.130916], [0.306976, 6.973474, 15.501509], [5.212049, 1.868536, 13.865271], [-0.670819, 8.665699, 17.133365], [6.193614, 0.16436, 15.500823], [-0.667187, 8.669449, 13.867567], [2.27403, 3.564934, 17.130835], [-2.625866, 8.666551, 15.499729], [2.272026, 3.561359, 13.87145], [2.273612, 0.173413, 17.130934], [3.253236, 1.868379, 15.499899], [2.27365, 0.173969, 13.865476], [-0.674934, 5.267588, 17.131543], [0.306306, 0.175878, 15.498905], [-0.676815, 5.269943, 13.87456], [-0.670814, 1.869184, 17.133533], [0.305761, 3.561885, 15.501163], [-0.675287, 1.86922, 13.865603], [-3.612078, 6.963612, 17.13072], [9.145868, 1.869819, 15.500432], [-3.611636, 6.965873, 13.867624], [8.16062, 3.571777, 17.130598], [-2.634215, 5.268311, 15.499847], [8.157808, 3.57328, 13.866516], [5.21145, 8.665862, 17.13024], [6.192319, 3.574293, 15.500761], [5.212099, 8.664557, 13.866105], [5.214817, 5.2677, 17.133799], [6.192427, 6.960582, 15.49925], [5.215767, 5.264108, 13.863692], [8.159926, 0.166713, 17.131214], [3.260399, 5.266422, 15.501091], [8.161404, 0.167407, 13.865958], [2.27407, 6.970091, 17.131257], [3.254089, 8.66634, 15.500021], [2.27729, 6.967427, 13.873394]]}}, "run_times": ["r²SCAN+rVV10 relaxation of a free sheet in VASP, on 10×10 k-points (3 atoms): 247 s on 16 vCPUs (Intel Xeon).", "r²SCAN and HSE06 bands of a free sheet in VASP, on 18×18 k-points (3 atoms): 421 s on 16 vCPUs (AMD EPYC).", "r²SCAN bands of a free sheet with spin–orbit coupling in VASP, on 36×36 k-points (3 atoms): 406 s on 16 vCPUs (Intel Xeon).", "r²SCAN+rVV10 relaxation of a free sheet in VASP, on 5×5 k-points (12 atoms): 1,054 s on 16 vCPUs (AMD EPYC).", "r²SCAN and HSE06 bands of a free sheet in VASP, on 6×6 k-points (12 atoms): 244 s on 60 vCPUs (AMD EPYC).", "r²SCAN bands of a free sheet with spin–orbit coupling in VASP, on 6×6 k-points (12 atoms): 216 s on 60 vCPUs (AMD EPYC).", "r²SCAN+rVV10 search for the stack's spacing in VASP, on 2×2 k-points (75 atoms): 2,157 s on 60 vCPUs (AMD EPYC).", "r²SCAN+rVV10 relaxation of the stack in VASP, on 2×2 k-points (75 atoms): 2,129 s on 60 vCPUs (AMD EPYC).", "r²SCAN+rVV10 energy and dipole of the stack in VASP, on 2×2 k-points (75 atoms): 742 s on 60 vCPUs (Intel Xeon).", "r²SCAN+rVV10 energy and dipole of the stack's lower sheet in VASP, on 2×2 k-points (39 atoms): 345 s on 60 vCPUs (Intel Xeon).", "r²SCAN+rVV10 energy and dipole of the stack's upper sheet in VASP, on 2×2 k-points (36 atoms): 617 s on 60 vCPUs (AMD EPYC)."]}